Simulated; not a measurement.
{"step": "CH2CHCH2* → CH2CHCH* + H*", "face": "Rh(111)", "about": "Part of a network of reactions for the thermal atomic layer deposition of Rh on itself. The slab was cut from the crystal at rev-vdW-DF2's lattice (a = 3.811 Å), and is 6.6 Å thick, with its lowest 50% of atoms held. In rev-vdW-DF2's tests of this slab with Cl, CO and an adatom, a finer k-mesh than the energies' moved an energy of adsorption by up to 0.01 eV (0.6%), a wider cell (where the site was the same) by 0.04 eV (2.1%), and more held layers by 0.06 eV (3.0%), where the percentages are of those energies' mean size. The clean slab has no moment in rev-vdW-DF2, but r²SCAN+rVV10 has a magnetic state that is 3 meV an atom lower, which isn't used.", "method": "Plane-wave PAW DFT in our DFT code. rev-vdW-DF2 made the structures and vibrations, from starts that learned potentials proposed, and r²SCAN+rVV10, optB88-vdW and RPBE are single points on those structures. optB88-vdW is close kin to rev-vdW-DF2, so their agreement shows little, and RPBE has no dispersion, so it binds large fragments too weakly. A star marks what is adsorbed. Each fragment is alone in its cell on a clean face, where a film that grows is crowded and rough. Energies are electronic, with no zero-point energy unless they say so. The slab is Rh64, with its lowest 32 atoms held, in a cell of 1.01 nm² by 22.5 Å, with a dipole correction. Its k-mesh is 2×2 shifted for structures and 3×3 shifted for energies, which are extrapolated from a Gaussian smearing of 0.2 eV. Each energy had a search for lower electronic states. rev-vdW-DF2's also tested for a magnet, and the other methods have spin only where it found one. Wavenumbers are with the slab held still, so by the reduced mass the stretch of a bond to one of its atoms is too low, by up to about half where that atom is much the lighter. Reactants and products are each at their lowest found, and apart, from runs that aren't among those timed here. Atoms count as bonded within 1.22 times the sum of their covalent radii plus 0.1 Å, and hollows of different stacking aren't told apart.", "search": "The learned potential PET-MAD began 18 scans and 40 guesses with the bonds half made, and refined the lowest, which it also tried at 24 other places. Another learned potential climbed from 32 copies of the lowest tops. DFT tried 1 of the lowest paths, and a lower one may exist. Moves between sites and conformers are taken to be faster than the step. One calculator jumped between all these structures, which is the likely cause of any warning on its trajectory's energy.", "known_errors": ["Against 15 barriers of small molecules on Ru, Rh, Ir and NiAl, derived from measurements (three are those of functionals that match molecular beams, one of them RPBE), the mean absolute error was 0.41 eV (46% of the mean size) in rev-vdW-DF2, 0.50 (55%) in r²SCAN+rVV10, 0.35 (39%) in optB88-vdW and 0.16 (18%) in RPBE. On average rev-vdW-DF2 put the 7 from the gas 0.56 eV (77%) too low, the 5 splittings on the surface 0.29 eV (31%) too low and the 3 recombinations 0.28 eV (22%) too high. In rev-vdW-DF2, 29 differences between them of over 0.2 eV (0.87 on average) were 58% off, and 86% had the right sign. So rev-vdW-DF2 missed our pass mark (0.2 eV and 25%, with differences under 50% off and 85% right in sign). RPBE met it. Trends between faces are barely tested. No measured case had a halogen, a precursor or a large ligand, or was on Mo or a silicide.", "A random 162 steps were searched again on PET-MAD alone, about three times as hard and from another seed. In rev-vdW-DF2 its top was over 0.1 eV lower (about 14% of a typical barrier) in 24, and that much higher in 11. Only 10 of the lower ones were converged saddles that lead to the products, and those were at most 0.5 eV lower.", "As a test of the program alone, VASP made r²SCAN+rVV10 single points on the same structures for 1099 steps of smaller fragments without spin. Its barriers differed from our DFT code's by a mean 0.004 eV (0.6% of their mean size), and by at most 0.03."], "outcome": "The top is a saddle that was converged on DFT's forces, with a negative curvature along its mode. DFT relaxations from its two sides gave the structures before and after it. Those could stop at 0.05 eV/Å, so either may be a shelf and no true minimum.", "top_above_the_reactants_eV": {"rev-vdW-DF2": 0.53, "r²SCAN+rVV10": 0.5, "optB88-vdW": 0.66, "RPBE": 0.68, "range": "0.18 eV, 30% of their mean size (0.16 eV without RPBE)"}, "reaction_energy_eV": {"rev-vdW-DF2": 0.06, "r²SCAN+rVV10": 0.0, "optB88-vdW": 0.17, "RPBE": 0.19, "range": "0.19 eV, 181% of their mean size (0.17 eV without RPBE)", "signs": "too near zero to tell"}, "rates": {"about": "By transition-state theory, at kT/h over the highest in free energy of the top and the two sides, with no tunnelling, diffusion or count of equivalent paths. Where two fragments meet, a constant is per site, and is to be multiplied by both coverages. The adsorbate's atoms vibrate harmonically on a rigid slab, with imaginary modes and those under 50 cm⁻¹ raised to that, which understates the entropy of what is loosely bound.", "°C": [200, 300, 400], "forward": {"rev-vdW-DF2_zero_point_change_to_the_top_eV": -0.16, "rev-vdW-DF2_prefactor_over_the_top_at_300_°C_per_s": "1.8e+12", "log10_rate_constant_per_s": {"rev-vdW-DF2": [8.2, 9.0, 9.5], "r²SCAN+rVV10": [8.6, 9.3, 9.7], "optB88-vdW": [6.9, 7.9, 8.6], "RPBE": [6.7, 7.7, 8.4], "range": [1.9, 1.6, 1.3], "range_without_RPBE": [1.7, 1.4, 1.1]}}, "backward": {"rev-vdW-DF2_zero_point_change_to_the_top_eV": 0.0, "rev-vdW-DF2_prefactor_over_the_top_at_300_°C_per_s": "8.2e+12", "log10_rate_constant_per_s": {"rev-vdW-DF2": [7.8, 8.8, 9.4], "r²SCAN+rVV10": [7.5, 8.5, 9.2], "optB88-vdW": [7.8, 8.7, 9.4], "RPBE": [7.7, 8.6, 9.3], "range": [0.3, 0.3, 0.2], "range_without_RPBE": [0.3, 0.3, 0.2]}}}, "in_rev-vdW-DF2": {"apart": {"CH2CHCH2*": "C to 1 Rh (×3)", "CH2CHCH*": "C to 2 Rh; C to 1 Rh (×2)", "H*": "H to 3 Rh"}, "along_the_path": {"before": {"eV_against_the_top_on_the_structures_mesh": -0.52, "parting_C1–H2_Å": 1.09, "bonded": "C to 1 Rh (×3)"}, "top": {"eV_against_the_top_on_the_structures_mesh": 0.0, "parting_C1–H2_Å": 1.6, "bonded": "C to 3 Rh; H to 1 Rh; C to 1 Rh (×2)"}, "after": {"eV_against_the_top_on_the_structures_mesh": -0.51, "parting_C1–H2_Å": 3.02, "bonded": "C to 3 Rh; H to 3 Rh; C to 1 Rh (×2)"}}, "at_the_top": {"bonds_to_the_slab_Å": {"C1–Rh(s)": [2.04, 2.17, 2.51], "H2–Rh(s)": [1.62], "C4–Rh(s)": [2.18], "C6–Rh(s)": [2.1]}, "own_bonds_Å": {"C1–H3": 1.11, "C1–C4": 1.44, "C4–H5": 1.1, "C4–C6": 1.47, "C6–H7": 1.1, "C6–H8": 1.1}, "bader_charge_e": -0.22, "bader_charges_e": {"C1": -0.24, "H2": 0.01, "H3": 0.06, "C4": -0.06, "H5": 0.05, "C6": -0.1, "H7": 0.03, "H8": 0.04}, "work_function_eV": {"clean": 5.43, "with_it": 4.8}, "d_band_centre_of_the_bonded_atoms_when_clean_eV": -1.77, "largest_move_of_a_slab_atom_Å": 0.15, "wavenumbers_cm-1": "774i 129 143 265 376 418 471 500 566 640 782 872 927 968 1026 1125 1178 1339 1390 1871 2893 2932 2997 3030", "structure_Å": "C1 0.00 0.00 1.65; H2 1.11 1.15 1.74; H3 -0.84 0.47 2.19; C4 0.49 -1.25 2.14; H5 -0.16 -1.84 2.81; C6 1.93 -1.57 2.13; H7 2.18 -2.53 2.59; H8 2.57 -0.75 2.50; Rh(s) 1.05 0.90 0.14; Rh(s) -0.29 -1.51 0.12; Rh(s) -1.69 0.86 0.01; Rh(s) 2.43 -1.53 0.08"}}, "run_times": ["a search for a fragment's poses with the learned potential PET-MAD (72 atoms): 402 s on 16 vCPUs (AMD EPYC).", "a search for a step's saddles with the learned potential PET-MAD (72 atoms): 417 s on 16 vCPUs (AMD EPYC).", "rev-vdW-DF2 search for a saddle and its ends in our DFT code, with the learned potential PET-MAD choosing the steps (72 atoms): 564 s on 16 vCPUs (AMD EPYC).", "rev-vdW-DF2 relaxation of a slab in our DFT code (64 atoms): 27 s on 16 vCPUs (AMD EPYC).", "rev-vdW-DF2 single point on a slab in our DFT code, with a search for lower electronic states, 3 runs (64 to 72 atoms): 21 to 358 s each on 16 vCPUs (AMD EPYC).", "r²SCAN+rVV10 single point on a slab in our DFT code, with a search for lower electronic states, 2 runs (64 to 72 atoms): 103 to 207 s each on 16 vCPUs (AMD EPYC).", "optB88-vdW single point on a slab in our DFT code, with a search for lower electronic states, 2 runs (64 to 72 atoms): 43 to 80 s each on 16 vCPUs (AMD EPYC).", "RPBE single point on a slab in our DFT code, with a search for lower electronic states, 2 runs (64 to 72 atoms): 26 to 56 s each on 16 vCPUs (AMD EPYC).", "searches for saddles and their ends with a learned potential, and not DFT (72 atoms): 25 s on one shared H100.", "rev-vdW-DF2 force constants of an adsorbate by finite differences in our DFT code, 2 runs (72 atoms): 452 to 486 s each on 16 vCPUs (AMD EPYC)."]}